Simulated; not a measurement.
{"material": "TiAl on Ge(001)", "family": "metallic compounds on silicon and germanium", "design": {"semiconductor": "Ge", "face": "(001)", "contact": "TiAl"}, "name": "TiAl on Ge(001)", "semiconductor": "Ge", "semiconductor_face": "(001)", "contact": "TiAl", "contact_structure": "L1₀", "contact_space_group": "P4/mmm", "spin": "none, so any magnetic order is left out", "terminating_element": null, "segregated_element": null, "method": "Periodic cells of alternating semiconductor and contact, each with two interfaces and its own orientation of the contact, which takes the strain. The learned potential PET-MAD chose each cell's endings and arrangement. Our DFT code then relaxed all but the semiconductor's middle in r²SCAN (PAW, 480 eV). A barrier joins r²SCAN's Fermi level to the bulk's HSE06 band edges through the electrostatic potential in that middle, with spin–orbit coupling in the valence edge. It and the interface energy are means of the cell's two interfaces. The interface energy is against the bulk semiconductor and the strained contact, whose strain energy is the learned potential's, at the chemical potentials given, and against the pure element for any added atoms. A relaxation has settled once its forces are under 0.12 eV/Å and the next step promises under 0.03 eV, or once they are under 0.35 eV/Å and two steps have gained under 0.03 eV.", "check_against_measurements": {"summary": "This method failed its comparison with measurements on such contacts. Against published barriers of 12 compound contacts on Si and Ge, half of them sputtered nitrides and most with one reading, it was 0.30 eV off (root mean square). The difference between two contacts was 0.36 eV off, which is worse than the 0.26 eV of predicting none, and had the right sign in only 7 of 18 pairs that differ by 0.2 eV or more. Three of the nitrides, including the worst miss, had an amorphous layer at the interface, which the calculation lacks, but it fails without them too. SiGe and interface energies are unchecked. So these values are this method's, and aren't known to be a real contact's.", "properties": {}}, "known_limit": "In the comparison with measurements, six of the seven contacts on Ge whose electron barriers were calculated under 0.35 eV measure 0.49 to 0.60 eV. So a low calculated electron barrier on Ge, or a high one for holes, is probably not a real contact's.", "notes": ["every interface is clean and at 0 K; the search lets the outer 3 to 4 Å of each crystal mix, which for a reactive metal can take up most or all of the contact, as that may be only 11 Å thick", "the search is short and can miss the lowest arrangement, and the barriers have no image lowering or band bending", "the k-mesh is shifted to leave out the zone's centre, so states at a band's very edge aren't sampled; a negative barrier means that the Fermi level lies in the band, and its size is rough", "VASP supplied the band edges' small steps from the k-mesh to the true extrema, and the spin–orbit shift"], "caution": "Some of these results are doubtful; see the notes after them.", "electron_barrier_eV": 0.43, "hole_barrier_eV": 0.22, "hse06_band_gap_eV": 0.65, "interface_energy_J_per_m2": 0.42, "values_are": "means over the cells", "cells_without_a_result": 0, "barrier_standard_error_eV": 0.07, "barrier_standard_error_is": "from the 0.14 eV by which such a contact's cells usually scatter", "chemical_potentials_against_the_elements_eV": {"Ge": 0.0, "Ti": -0.45, "Al": -0.45}, "cells": [{"contact_face": "(100)", "contact_strains_percent": [1.0, -1.3], "area_angstrom2": 64.4, "formula": "Al23Ge71Ti29", "electron_barrier_eV": 0.23, "hole_barrier_eV": 0.42, "interface_energy_J_per_m2": 0.36, "rough_electron_barriers_at_the_semiconductors_upper_and_lower_faces_from_the_field_in_its_middle_eV": [0.35, 0.12], "k_mesh": [4, 4, 1], "largest_force_eV_per_angstrom": 0.098, "relaxation_settled": true, "thickest_mixed_layer_angstrom": 2.6, "contact_atoms": 52, "contact_atoms_over_3.6_angstrom_from_the_semiconductors": 24, "structure_from_the_learned_potential": {"lattice_angstrom": [[8.027, 0.0, 0.0], [0.0, 8.027, 0.0], [1.99, 1.99, 37.949]], "species": ["Al", "Al", "Al", "Al", "Ti", "Ti", "Ti", "Ti", "Ge", "Ge", "Al", "Ge", "Ti", "Ti", "Ti", "Ti", "Ge", "Ge", "Ge", "Ge", "Ge", "Ge", "Ge", "Ge", "Ge", "Ge", "Ge", "Ge", "Ge", "Ge", "Ge", "Ge", "Ge", "Ge", "Ge", "Ge", "Ge", "Ge", "Ge", "Ge", "Ge", "Ge", "Ge", "Ge", "Ge", "Ge", "Ge", "Ge", "Ge", "Ge", "Ge", "Ge", "Ge", "Ge", "Ge", "Ge", "Ge", "Ge", "Ge", "Ge", "Ge", "Ge", "Ge", "Ge", "Ge", "Ge", "Ge", "Ge", "Ge", "Ge", "Ge", "Ge", "Ge", "Ge", "Ge", "Ge", "Ge", "Ge", "Ge", "Ge", "Ti", "Ge", "Ge", "Ti", "Ti", "Ti", "Ti", "Al", "Ge", "Ge", "Al", "Al", "Al", "Ti", "Ti", "Al", "Al", "Ti", "Ti", "Al", "Al", "Al", "Al", "Ti", "Ti", "Ti", "Ti", "Al", "Al", "Al", "Al", "Ti", "Ti", "Ti", "Ti", "Al", "Al", "Al", "Al", "Ti", "Ti", "Ti", "Ti"], "cartesian_positions_angstrom": [[6.058, 2.015, -13.862], [1.986, 2.016, -13.862], [1.982, 6.028, -13.741], [6.062, 6.029, -13.741], [8.035, 4.059, -13.74], [8.035, 8.0, -13.738], [4.023, 4.096, -13.722], [4.023, 7.964, -13.72], [4.021, 2.018, -12.171], [8.035, 2.021, -11.935], [8.034, 6.028, -11.787], [4.019, 6.031, -11.756], [1.974, 3.815, -11.661], [1.971, 0.221, -11.658], [6.071, 3.813, -11.659], [6.076, 0.225, -11.655], [6.062, 6.026, -10.096], [1.983, 6.025, -10.094], [2.766, 2.01, -9.756], [5.276, 2.01, -9.758], [2.045, 4.062, -8.549], [2.041, 7.983, -8.546], [5.999, 7.983, -8.548], [5.998, 4.064, -8.549], [8.034, 4.009, -7.166], [8.032, 0.009, -7.162], [4.021, 4.092, -7.083], [4.02, 7.96, -7.082], [4.014, 6.026, -5.624], [4.014, 2.012, -5.716], [0.002, 6.02, -5.715], [0.001, 2.009, -5.704], [6.02, 2.007, -4.257], [6.02, 6.02, -4.257], [2.007, 2.007, -4.257], [2.007, 6.02, -4.257], [6.02, 4.013, -2.838], [6.02, 8.027, -2.838], [2.007, 4.013, -2.838], [2.007, 8.027, -2.838], [0.0, 0.0, -1.419], [0.0, 4.013, -1.419], [4.013, 0.0, -1.419], [4.013, 4.013, -1.419], [0.0, 2.007, 0.0], [0.0, 6.02, 0.0], [4.013, 2.007, 0.0], [4.013, 6.02, 0.0], [2.007, 6.02, 1.419], [2.007, 2.007, 1.419], [6.02, 6.02, 1.419], [6.02, 2.007, 1.419], [2.007, 8.027, 2.838], [2.007, 4.013, 2.838], [6.02, 8.027, 2.838], [6.02, 4.013, 2.838], [4.013, 4.013, 4.257], [4.013, 0.0, 4.257], [8.027, 4.013, 4.257], [8.027, 0.0, 4.257], [4.021, 6.023, 5.683], [4.022, 2.003, 5.683], [8.011, 6.023, 5.682], [8.011, 2.003, 5.682], [2.001, 6.035, 7.071], [2.002, 1.986, 7.071], [6.015, 6.043, 7.147], [6.016, 1.974, 7.147], [1.998, 4.01, 8.444], [1.999, 8.024, 8.494], [6.011, 4.008, 8.555], [6.013, 8.021, 8.641], [3.957, 4.006, 9.94], [0.035, 4.003, 9.94], [0.064, 8.017, 9.993], [3.932, 8.018, 9.994], [3.697, 6.067, 11.488], [0.295, 6.069, 11.489], [3.698, 1.939, 11.49], [0.293, 1.937, 11.491], [1.994, 4.002, 11.773], [6.01, 5.286, 12.213], [6.011, 2.722, 12.213], [4.053, 2.021, 14.103], [7.962, 5.982, 14.104], [4.051, 5.984, 14.104], [7.963, 2.024, 14.105], [1.994, 8.017, 14.191], [1.994, 4.003, 14.352], [6.009, 8.018, 14.387], [6.006, 4.002, 14.429], [3.977, 8.017, 16.182], [0.012, 8.016, 16.182], [1.995, 6.029, 16.193], [1.996, 1.978, 16.194], [4.004, 4.003, 16.215], [8.011, 4.003, 16.215], [6.009, 6.029, 16.275], [6.008, 1.978, 16.276], [1.995, 8.016, 18.197], [1.996, 4.003, 18.2], [6.009, 8.017, 18.225], [6.008, 4.003, 18.22], [8.025, 1.995, 18.217], [8.025, 6.013, 18.217], [3.994, 1.994, 18.217], [3.995, 6.014, 18.217], [8.018, 8.017, 20.204], [8.016, 4.004, 20.206], [4.002, 8.017, 20.204], [4.004, 4.004, 20.206], [6.011, 1.997, 20.203], [6.011, 6.013, 20.203], [1.998, 1.995, 20.198], [1.998, 6.014, 20.198], [6.01, 8.019, 22.196], [6.011, 4.004, 22.209], [1.997, 8.018, 22.193], [1.997, 4.004, 22.176], [4.008, 1.991, 22.188], [4.008, 6.02, 22.187], [8.016, 1.991, 22.187], [8.016, 6.021, 22.186]]}, "structure_relaxed_in_r2scan": {"lattice_angstrom": [[8.027, 0.0, 0.0], [0.0, 8.027, 0.0], [1.993, 1.991, 37.936]], "species": ["Al", "Al", "Al", "Al", "Ti", "Ti", "Ti", "Ti", "Ge", "Ge", "Al", "Ge", "Ti", "Ti", "Ti", "Ti", "Ge", "Ge", "Ge", "Ge", "Ge", "Ge", "Ge", "Ge", "Ge", "Ge", "Ge", "Ge", "Ge", "Ge", "Ge", "Ge", "Ge", "Ge", "Ge", "Ge", "Ge", "Ge", "Ge", "Ge", "Ge", "Ge", "Ge", "Ge", "Ge", "Ge", "Ge", "Ge", "Ge", "Ge", "Ge", "Ge", "Ge", "Ge", "Ge", "Ge", "Ge", "Ge", "Ge", "Ge", "Ge", "Ge", "Ge", "Ge", "Ge", "Ge", "Ge", "Ge", "Ge", "Ge", "Ge", "Ge", "Ge", "Ge", "Ge", "Ge", "Ge", "Ge", "Ge", "Ge", "Ti", "Ge", "Ge", "Ti", "Ti", "Ti", "Ti", "Al", "Ge", "Ge", "Al", "Al", "Al", "Ti", "Ti", "Al", "Al", "Ti", "Ti", "Al", "Al", "Al", "Al", "Ti", "Ti", "Ti", "Ti", "Al", "Al", "Al", "Al", "Ti", "Ti", "Ti", "Ti", "Al", "Al", "Al", "Al", "Ti", "Ti", "Ti", "Ti"], "cartesian_positions_angstrom": [[6.06, 2.014, -13.837], [1.975, 2.014, -13.837], [1.97, 6.027, -13.722], [6.064, 6.027, -13.723], [8.03, 4.057, -13.718], [8.03, 7.998, -13.718], [4.018, 4.094, -13.688], [4.018, 7.96, -13.689], [4.017, 2.013, -12.126], [8.03, 2.015, -11.862], [8.031, 6.026, -11.777], [4.019, 6.027, -11.776], [1.975, 3.785, -11.627], [1.972, 0.241, -11.629], [6.059, 3.786, -11.627], [6.062, 0.241, -11.629], [6.063, 6.026, -10.086], [1.974, 6.026, -10.086], [2.773, 2.01, -9.739], [5.261, 2.01, -9.738], [2.02, 4.068, -8.565], [2.019, 7.98, -8.562], [6.01, 7.979, -8.561], [6.01, 4.069, -8.563], [8.028, 4.007, -7.143], [8.028, 0.01, -7.141], [4.014, 4.074, -7.105], [4.014, 7.972, -7.103], [4.013, 6.022, -5.643], [4.014, 2.01, -5.717], [0.001, 6.021, -5.706], [0.0, 2.008, -5.693], [6.02, 2.007, -4.257], [6.02, 6.02, -4.257], [2.007, 2.007, -4.257], [2.007, 6.02, -4.257], [6.02, 4.013, -2.838], [6.02, 8.027, -2.838], [2.007, 4.013, -2.838], [2.007, 8.027, -2.838], [0.0, 0.0, -1.419], [0.0, 4.013, -1.419], [4.013, 0.0, -1.419], [4.013, 4.013, -1.419], [0.0, 2.007, 0.0], [0.0, 6.02, 0.0], [4.013, 2.007, 0.0], [4.013, 6.02, 0.0], [2.007, 6.02, 1.419], [2.007, 2.007, 1.419], [6.02, 6.02, 1.419], [6.02, 2.007, 1.419], [2.007, 8.027, 2.838], [2.007, 4.013, 2.838], [6.02, 8.027, 2.838], [6.02, 4.013, 2.838], [4.013, 4.013, 4.257], [4.013, 0.0, 4.257], [8.027, 4.013, 4.257], [8.027, 0.0, 4.257], [4.019, 6.02, 5.684], [4.019, 2.006, 5.684], [8.015, 6.02, 5.684], [8.015, 2.006, 5.684], [2.003, 6.023, 7.084], [2.003, 1.998, 7.084], [6.016, 6.041, 7.137], [6.016, 1.98, 7.138], [2.0, 4.01, 8.485], [2.002, 8.024, 8.486], [6.014, 4.01, 8.54], [6.015, 8.023, 8.614], [4.005, 4.01, 9.967], [-0.006, 4.009, 9.968], [0.054, 8.021, 9.973], [3.948, 8.022, 9.973], [3.659, 6.098, 11.501], [0.34, 6.099, 11.502], [3.661, 1.919, 11.499], [0.337, 1.918, 11.5], [1.998, 4.007, 11.734], [6.012, 5.293, 12.214], [6.012, 2.72, 12.213], [4.072, 2.03, 14.137], [7.947, 5.98, 14.138], [4.072, 5.98, 14.138], [7.947, 2.031, 14.138], [1.996, 8.018, 14.153], [1.997, 4.006, 14.353], [6.009, 8.019, 14.364], [6.009, 4.005, 14.44], [3.978, 8.018, 16.172], [0.014, 8.019, 16.172], [1.996, 6.043, 16.19], [1.996, 1.968, 16.189], [4.002, 4.005, 16.223], [8.017, 4.005, 16.223], [6.009, 6.049, 16.289], [6.009, 1.962, 16.289], [1.996, 8.018, 18.204], [1.996, 4.005, 18.198], [6.01, 8.018, 18.239], [6.009, 4.005, 18.216], [8.027, 1.988, 18.222], [8.027, 6.023, 18.222], [3.992, 1.987, 18.222], [3.992, 6.024, 18.222], [8.019, 8.018, 20.209], [8.017, 4.005, 20.213], [4.0, 8.018, 20.209], [4.003, 4.005, 20.213], [6.01, 2.001, 20.195], [6.01, 6.009, 20.195], [1.997, 2.002, 20.198], [1.997, 6.008, 20.198], [6.01, 8.018, 22.202], [6.01, 4.005, 22.21], [1.996, 8.018, 22.202], [1.996, 4.005, 22.175], [4.002, 1.971, 22.19], [4.002, 6.04, 22.19], [8.018, 1.971, 22.19], [8.018, 6.04, 22.19]]}}, {"contact_face": "(001)", "contact_strains_percent": [1.0, 1.0], "area_angstrom2": 64.4, "formula": "Al24Ge60Ti33", "electron_barrier_eV": 0.52, "hole_barrier_eV": 0.13, "interface_energy_J_per_m2": 0.39, "depth_of_the_deepest_atom_whose_bonding_differs_from_the_bulks_angstrom": 4.3, "k_mesh": [4, 4, 1], "largest_force_eV_per_angstrom": 0.027, "relaxation_settled": true, "thickest_mixed_layer_angstrom": 0.4, "contact_atoms": 57, "contact_atoms_over_3.6_angstrom_from_the_semiconductors": 40, "structure_from_the_learned_potential": {"lattice_angstrom": [[8.027, 0.0, 0.0], [0.0, 8.027, 0.0], [0.002, -0.005, 34.636]], "species": ["Al", "Al", "Al", "Al", "Al", "Al", "Al", "Al", "Ti", "Ti", "Ti", "Ti", "Ti", "Ti", "Ti", "Ti", "Ge", "Ge", "Ge", "Ge", "Ge", "Ge", "Ge", "Ti", "Ge", "Ge", "Ge", "Ge", "Ge", "Ge", "Ge", "Ge", "Ge", "Ge", "Ge", "Ge", "Ge", "Ge", "Ge", "Ge", "Ge", "Ge", "Ge", "Ge", "Ge", "Ge", "Ge", "Ge", "Ge", "Ge", "Ge", "Ge", "Ge", "Ge", "Ge", "Ge", "Ge", "Ge", "Ge", "Ge", "Ge", "Ge", "Ge", "Ge", "Ge", "Ge", "Ge", "Ge", "Ge", "Ge", "Ge", "Ge", "Ge", "Ge", "Ge", "Ge", "Ge", "Ti", "Ti", "Ti", "Ti", "Ti", "Ti", "Ti", "Ti", "Al", "Al", "Al", "Al", "Al", "Al", "Al", "Al", "Ti", "Ti", "Ti", "Ti", "Ti", "Ti", "Ti", "Ti", "Al", "Al", "Al", "Al", "Al", "Al", "Al", "Al", "Ti", "Ti", "Ti", "Ti", "Ti", "Ti", "Ti", "Ti"], "cartesian_positions_angstrom": [[2.009, 2.006, -13.253], [-0.015, -0.005, -13.221], [4.034, -0.006, -13.22], [2.009, 6.018, -13.227], [4.034, 4.017, -13.22], [-0.015, 4.017, -13.221], [6.023, 2.006, -13.214], [6.023, 6.019, -13.214], [2.009, 3.967, -11.238], [2.009, 0.04, -11.238], [0.006, 2.004, -11.193], [4.013, 2.005, -11.193], [4.028, 6.017, -11.167], [-0.009, 6.017, -11.168], [6.023, -0.015, -11.144], [6.023, 4.021, -11.141], [3.966, 0.07, -9.401], [0.059, 3.945, -9.398], [3.962, 3.945, -9.399], [0.054, 0.069, -9.4], [2.004, 6.021, -9.321], [6.015, 2.007, -9.028], [6.012, 6.02, -8.995], [2.01, 2.003, -9.021], [3.3, 0.042, -7.014], [0.718, 3.98, -7.011], [3.298, 3.978, -7.012], [0.717, 0.039, -7.014], [3.956, 6.024, -5.743], [3.988, 2.01, -5.688], [0.058, 6.023, -5.741], [0.028, 2.01, -5.69], [6.02, 2.007, -4.257], [6.02, 6.02, -4.257], [2.007, 2.007, -4.257], [2.007, 6.02, -4.257], [6.02, 4.013, -2.838], [6.02, 8.027, -2.838], [2.007, 4.013, -2.838], [2.007, 8.027, -2.838], [0.0, 0.0, -1.419], [0.0, 4.013, -1.419], [4.013, 0.0, -1.419], [4.013, 4.013, -1.419], [0.0, 2.007, 0.0], [0.0, 6.02, 0.0], [4.013, 2.007, 0.0], [4.013, 6.02, 0.0], [2.007, 6.02, 1.419], [2.007, 2.007, 1.419], [6.02, 6.02, 1.419], [6.02, 2.007, 1.419], [2.007, 8.027, 2.838], [2.007, 4.013, 2.838], [6.02, 8.027, 2.838], [6.02, 4.013, 2.838], [4.013, 4.013, 4.257], [4.013, 0.0, 4.257], [8.027, 4.013, 4.257], [8.027, 0.0, 4.257], [4.028, 6.065, 5.707], [4.022, 1.959, 5.708], [8.004, 6.066, 5.708], [8.006, 1.96, 5.709], [6.014, 1.289, 7.027], [1.882, 4.014, 7.813], [6.017, 6.738, 7.032], [2.001, 1.333, 7.013], [2.007, 6.688, 7.01], [4.101, 4.013, 9.27], [-0.105, 4.011, 9.396], [0.001, 8.026, 9.369], [4.026, 8.024, 9.369], [6.017, 2.027, 9.388], [6.017, 5.997, 9.392], [2.034, 1.804, 9.501], [2.034, 6.219, 9.498], [2.019, 4.009, 11.176], [6.014, 4.007, 11.331], [-0.008, 1.987, 11.308], [-0.008, 6.028, 11.309], [4.036, 6.013, 11.302], [4.036, 2.001, 11.302], [6.022, 8.021, 11.314], [2.014, 8.02, 11.437], [0.017, 4.008, 13.325], [6.023, 6.013, 13.34], [6.023, 2.005, 13.339], [4.002, 4.008, 13.33], [2.012, 5.981, 13.331], [2.012, 2.036, 13.331], [-0.016, 8.022, 13.359], [4.038, 8.022, 13.359], [4.016, 2.007, 15.357], [2.012, 8.02, 15.34], [4.016, 6.007, 15.357], [2.012, 4.007, 15.366], [0.007, 2.008, 15.355], [6.025, 8.02, 15.36], [0.007, 6.007, 15.355], [6.025, 4.007, 15.353], [6.024, 2.002, 17.373], [4.014, 8.021, 17.373], [6.024, 6.014, 17.374], [4.018, 4.008, 17.377], [2.011, 1.998, 17.376], [0.008, 8.021, 17.373], [2.011, 6.018, 17.377], [0.004, 4.008, 17.377], [4.025, 2.0, 19.393], [2.012, 8.019, 19.401], [4.022, 6.014, 19.396], [2.012, 4.008, 19.399], [-0.001, 2.0, 19.393], [6.025, 8.019, 19.39], [0.002, 6.014, 19.395], [6.025, 4.007, 19.392]]}, "structure_relaxed_in_r2scan": {"lattice_angstrom": [[8.027, 0.0, 0.0], [0.0, 8.027, 0.0], [0.0, -0.001, 34.654]], "species": ["Al", "Al", "Al", "Al", "Al", "Al", "Al", "Al", "Ti", "Ti", "Ti", "Ti", "Ti", "Ti", "Ti", "Ti", "Ge", "Ge", "Ge", "Ge", "Ge", "Ge", "Ge", "Ti", "Ge", "Ge", "Ge", "Ge", "Ge", "Ge", "Ge", "Ge", "Ge", "Ge", "Ge", "Ge", "Ge", "Ge", "Ge", "Ge", "Ge", "Ge", "Ge", "Ge", "Ge", "Ge", "Ge", "Ge", "Ge", "Ge", "Ge", "Ge", "Ge", "Ge", "Ge", "Ge", "Ge", "Ge", "Ge", "Ge", "Ge", "Ge", "Ge", "Ge", "Ge", "Ge", "Ge", "Ge", "Ge", "Ge", "Ge", "Ge", "Ge", "Ge", "Ge", "Ge", "Ge", "Ti", "Ti", "Ti", "Ti", "Ti", "Ti", "Ti", "Ti", "Al", "Al", "Al", "Al", "Al", "Al", "Al", "Al", "Ti", "Ti", "Ti", "Ti", "Ti", "Ti", "Ti", "Ti", "Al", "Al", "Al", "Al", "Al", "Al", "Al", "Al", "Ti", "Ti", "Ti", "Ti", "Ti", "Ti", "Ti", "Ti"], "cartesian_positions_angstrom": [[2.007, 2.01, -13.253], [-0.019, 0.001, -13.234], [4.033, 0.001, -13.234], [2.007, 6.016, -13.234], [4.032, 4.011, -13.238], [-0.018, 4.012, -13.238], [6.02, 2.01, -13.219], [6.02, 6.017, -13.221], [2.007, 3.979, -11.282], [2.007, 0.034, -11.286], [0.002, 2.008, -11.206], [4.012, 2.008, -11.206], [4.029, 6.018, -11.199], [-0.015, 6.018, -11.199], [6.02, -0.024, -11.161], [6.02, 4.037, -11.153], [3.947, 0.069, -9.409], [0.069, 3.943, -9.404], [3.945, 3.943, -9.404], [0.067, 0.069, -9.409], [2.007, 6.02, -9.413], [6.02, 2.004, -9.128], [6.02, 6.021, -8.999], [2.008, 2.002, -9.049], [3.297, 0.036, -7.02], [0.717, 3.978, -7.015], [3.296, 3.978, -7.015], [0.717, 0.036, -7.02], [3.95, 6.022, -5.743], [3.984, 2.005, -5.697], [0.063, 6.022, -5.743], [0.029, 2.005, -5.697], [6.02, 2.007, -4.257], [6.02, 6.02, -4.257], [2.007, 2.007, -4.257], [2.007, 6.02, -4.257], [6.02, 4.013, -2.838], [6.02, 8.027, -2.838], [2.007, 4.013, -2.838], [2.007, 8.027, -2.838], [0.0, 0.0, -1.419], [0.0, 4.013, -1.419], [4.013, 0.0, -1.419], [4.013, 4.013, -1.419], [0.0, 2.007, 0.0], [0.0, 6.02, 0.0], [4.013, 2.007, 0.0], [4.013, 6.02, 0.0], [2.007, 6.02, 1.419], [2.007, 2.007, 1.419], [6.02, 6.02, 1.419], [6.02, 2.007, 1.419], [2.007, 8.027, 2.838], [2.007, 4.013, 2.838], [6.02, 8.027, 2.838], [6.02, 4.013, 2.838], [4.013, 4.013, 4.257], [4.013, 0.0, 4.257], [8.027, 4.013, 4.257], [8.027, 0.0, 4.257], [4.033, 6.066, 5.712], [4.033, 1.96, 5.712], [8.005, 6.066, 5.713], [8.005, 1.961, 5.713], [6.019, 1.282, 7.026], [2.006, 4.013, 7.715], [6.019, 6.745, 7.027], [2.006, 1.324, 7.021], [2.006, 6.704, 7.022], [4.038, 4.012, 9.365], [-0.025, 4.012, 9.365], [-0.002, 8.024, 9.473], [4.015, 8.024, 9.471], [6.019, 1.974, 9.417], [6.019, 6.049, 9.416], [2.007, 1.86, 9.523], [2.007, 6.163, 9.524], [2.007, 4.01, 11.255], [6.02, 4.011, 11.284], [-0.011, 2.016, 11.364], [-0.011, 6.007, 11.364], [4.025, 6.006, 11.364], [4.025, 2.017, 11.364], [6.019, 8.026, 11.396], [2.009, 8.026, 11.458], [-0.007, 4.012, 13.362], [6.02, 5.993, 13.366], [6.02, 2.03, 13.367], [4.021, 4.012, 13.363], [2.007, 5.985, 13.365], [2.007, 2.038, 13.366], [-0.012, 8.025, 13.388], [4.026, 8.025, 13.388], [4.014, 2.015, 15.373], [2.007, 8.025, 15.341], [4.014, 6.008, 15.371], [2.007, 4.011, 15.4], [0.001, 2.015, 15.373], [6.02, 8.024, 15.369], [0.0, 6.008, 15.37], [6.021, 4.013, 15.417], [6.02, 1.997, 17.401], [4.009, 8.023, 17.395], [6.02, 6.027, 17.4], [4.013, 4.014, 17.404], [2.007, 1.993, 17.399], [0.005, 8.023, 17.395], [2.007, 6.031, 17.403], [0.001, 4.014, 17.405], [4.017, 2.002, 19.421], [2.007, 8.03, 19.455], [4.015, 6.022, 19.438], [2.007, 4.007, 19.432], [-0.003, 2.002, 19.421], [6.02, 8.026, 19.436], [-0.001, 6.022, 19.438], [6.02, 4.011, 19.42]]}}, {"contact_face": "(001)", "contact_strains_percent": [1.0, 1.0], "area_angstrom2": 80.5, "formula": "Al30Ge81Ti42", "electron_barrier_eV": 0.46, "hole_barrier_eV": 0.19, "interface_energy_J_per_m2": 0.53, "rough_electron_barriers_at_the_semiconductors_upper_and_lower_faces_from_the_field_in_its_middle_eV": [0.65, 0.28], "depth_of_the_deepest_atom_whose_bonding_differs_from_the_bulks_angstrom": 4.4, "k_mesh": [4, 4, 1], "largest_force_eV_per_angstrom": 0.195, "relaxation_settled": true, "thickest_mixed_layer_angstrom": 2.8, "contact_atoms": 72, "contact_atoms_over_3.6_angstrom_from_the_semiconductors": 46, "structure_from_the_learned_potential": {"lattice_angstrom": [[4.013, 8.027, 0.0], [-8.027, 4.013, 0.0], [-0.401, -1.193, 36.527]], "species": ["Al", "Al", "Al", "Al", "Al", "Al", "Al", "Al", "Al", "Al", "Ge", "Ti", "Ti", "Ti", "Ti", "Ti", "Ti", "Ti", "Ti", "Ti", "Ge", "Ge", "Ge", "Ge", "Ge", "Ge", "Ge", "Ge", "Ge", "Ti", "Ti", "Ge", "Ge", "Ge", "Ge", "Ge", "Ge", "Ge", "Ge", "Ge", "Ge", "Ge", "Ge", "Ge", "Ge", "Ge", "Ge", "Ge", "Ge", "Ge", "Ge", "Ge", "Ge", "Ge", "Ge", "Ge", "Ge", "Ge", "Ge", "Ge", "Ge", "Ge", "Ge", "Ge", "Ge", "Ge", "Ge", "Ge", "Ge", "Ge", "Ge", "Ge", "Ge", "Ge", "Ge", "Ge", "Ge", "Ge", "Ge", "Ge", "Ge", "Ge", "Ge", "Ge", "Ge", "Ge", "Ge", "Ge", "Ge", "Ge", "Ge", "Ge", "Ge", "Ti", "Ge", "Ge", "Ge", "Ge", "Ge", "Ge", "Ge", "Ge", "Ge", "Ti", "Ti", "Ti", "Ti", "Ti", "Ti", "Ti", "Ti", "Ti", "Ti", "Al", "Al", "Al", "Al", "Al", "Al", "Al", "Al", "Al", "Al", "Ti", "Ti", "Ti", "Ti", "Ti", "Ti", "Ti", "Ti", "Ti", "Ti", "Al", "Al", "Al", "Al", "Al", "Al", "Al", "Al", "Al", "Al", "Ti", "Ti", "Ti", "Ti", "Ti", "Ti", "Ti", "Ti", "Ti", "Ti"], "cartesian_positions_angstrom": [[-3.54, 3.284, -14.761], [-6.442, 3.657, -14.744], [0.03, 8.556, -14.727], [-3.17, 6.136, -14.733], [-0.427, 5.684, -14.724], [-6.028, 6.519, -14.722], [2.887, 8.09, -14.709], [-0.771, 2.884, -14.702], [2.436, 5.239, -14.691], [-2.806, 8.907, -14.687], [-4.793, 4.894, -12.974], [-2.306, 1.641, -12.76], [-1.503, 7.37, -12.76], [1.214, 6.921, -12.753], [0.728, 4.127, -12.719], [-1.124, 10.32, -12.703], [-4.06, 10.398, -12.659], [-7.394, 5.207, -12.578], [-2.229, 4.541, -12.577], [-4.427, 7.455, -12.519], [-2.612, 8.934, -10.982], [-0.266, 5.776, -10.888], [2.672, 8.15, -10.838], [-0.836, 2.918, -10.863], [2.359, 5.355, -10.779], [-3.495, 2.735, -10.742], [-6.745, 3.427, -10.692], [-6.269, 6.784, -10.656], [-2.693, 6.378, -10.501], [-0.096, 8.229, -10.267], [-4.723, 4.87, -10.269], [-2.149, 8.107, -8.601], [1.994, 4.148, -8.602], [-1.865, 3.139, -8.517], [2.06, 8.654, -8.424], [-6.183, 4.263, -8.356], [-3.957, 3.946, -7.244], [-0.037, 8.03, -7.189], [0.004, 4.03, -7.147], [-4.068, 8.022, -7.128], [3.932, 8.05, -6.961], [-0.021, 10.026, -5.713], [-3.996, 5.958, -5.739], [-4.026, 9.998, -5.659], [0.026, 2.068, -5.63], [-0.01, 6.024, -5.722], [2.007, 6.02, -4.257], [-2.007, 2.007, -4.257], [-2.007, 6.02, -4.257], [-2.007, 10.033, -4.257], [-6.02, 6.02, -4.257], [2.007, 8.027, -2.838], [-2.007, 4.013, -2.838], [-2.007, 8.027, -2.838], [-6.02, 4.013, -2.838], [-6.02, 8.027, -2.838], [-4.013, 8.027, -1.419], [0.0, 0.0, -1.419], [0.0, 4.013, -1.419], [0.0, 8.027, -1.419], [-4.013, 4.013, -1.419], [-4.013, 10.033, 0.0], [0.0, 2.007, 0.0], [0.0, 6.02, 0.0], [0.0, 10.033, 0.0], [-4.013, 6.02, 0.0], [-2.007, 6.02, 1.419], [-2.007, 10.033, 1.419], [-6.02, 6.02, 1.419], [2.007, 6.02, 1.419], [-2.007, 2.007, 1.419], [-2.007, 8.027, 2.838], [-6.02, 4.013, 2.838], [-6.02, 8.027, 2.838], [2.007, 8.027, 2.838], [-2.007, 4.013, 2.838], [0.0, 4.013, 4.257], [0.0, 8.027, 4.257], [-4.013, 4.013, 4.257], [-4.013, 8.027, 4.257], [0.0, 0.0, 4.257], [0.179, 6.017, 5.684], [0.039, 10.035, 5.708], [-4.22, 6.026, 5.644], [-4.044, 10.028, 5.731], [-0.003, 1.968, 5.777], [-2.034, 6.266, 6.599], [-6.001, 2.59, 6.949], [-1.99, 2.04, 7.28], [-6.09, 5.218, 7.179], [-2.183, 4.372, 7.994], [2.1, 5.825, 7.444], [-1.73, 8.168, 8.033], [-2.649, 10.411, 9.451], [2.053, 4.141, 9.544], [2.586, 6.874, 9.742], [-1.316, 1.616, 9.736], [-3.65, 4.808, 9.893], [-0.711, 4.538, 9.886], [-6.378, 5.187, 9.725], [-0.364, 7.323, 9.896], [-4.122, 2.115, 9.985], [-3.163, 7.836, 9.986], [0.425, 2.864, 11.566], [-4.807, 6.53, 11.622], [0.041, 0.078, 11.61], [1.227, 8.486, 11.685], [0.86, 5.699, 11.669], [-4.384, 9.368, 11.691], [-2.384, 3.268, 11.76], [-1.992, 6.105, 11.768], [-5.231, 3.713, 11.763], [-1.59, 8.954, 11.86], [2.019, 4.091, 13.701], [-6.418, 5.337, 13.714], [-1.157, 1.676, 13.718], [-0.753, 4.48, 13.725], [2.435, 6.915, 13.73], [-3.606, 4.919, 13.742], [-0.354, 7.294, 13.751], [-3.226, 7.713, 13.746], [-2.817, 10.562, 13.759], [-3.97, 2.1, 13.779], [0.826, 5.694, 15.754], [0.425, 2.896, 15.761], [0.018, 0.096, 15.764], [-4.403, 9.322, 15.757], [-1.984, 6.109, 15.742], [-2.372, 3.298, 15.745], [1.238, 8.504, 15.763], [-4.805, 6.521, 15.755], [-5.2, 3.717, 15.75], [-1.585, 8.918, 15.738], [2.431, 6.903, 17.779], [2.021, 4.099, 17.779], [-6.406, 5.313, 17.77], [-2.789, 10.514, 17.766], [-0.379, 7.318, 17.775], [-0.784, 4.511, 17.777], [-1.181, 1.696, 17.78], [-3.184, 7.717, 17.773], [-3.581, 4.917, 17.762], [-3.986, 2.09, 17.763], [0.825, 5.704, 19.803], [0.404, 2.905, 19.808], [0.053, 0.07, 19.794], [-4.41, 9.285, 19.795], [-1.979, 6.139, 19.803], [-2.41, 3.314, 19.783], [1.261, 8.504, 19.797], [-4.804, 6.486, 19.79], [-5.193, 3.711, 19.743], [-1.575, 8.952, 19.807]]}, "structure_relaxed_in_r2scan": {"lattice_angstrom": [[4.013, 8.027, 0.0], [-8.027, 4.013, 0.0], [-0.395, -1.238, 36.471]], "species": ["Al", "Al", "Al", "Al", "Al", "Al", "Al", "Al", "Al", "Al", "Ge", "Ti", "Ti", "Ti", "Ti", "Ti", "Ti", "Ti", "Ti", "Ti", "Ge", "Ge", "Ge", "Ge", "Ge", "Ge", "Ge", "Ge", "Ge", "Ti", "Ti", "Ge", "Ge", "Ge", "Ge", "Ge", "Ge", "Ge", "Ge", "Ge", "Ge", "Ge", "Ge", "Ge", "Ge", "Ge", "Ge", "Ge", "Ge", "Ge", "Ge", "Ge", "Ge", "Ge", "Ge", "Ge", "Ge", "Ge", "Ge", "Ge", "Ge", "Ge", "Ge", "Ge", "Ge", "Ge", "Ge", "Ge", "Ge", "Ge", "Ge", "Ge", "Ge", "Ge", "Ge", "Ge", "Ge", "Ge", "Ge", "Ge", "Ge", "Ge", "Ge", "Ge", "Ge", "Ge", "Ge", "Ge", "Ge", "Ge", "Ge", "Ge", "Ge", "Ti", "Ge", "Ge", "Ge", "Ge", "Ge", "Ge", "Ge", "Ge", "Ge", "Ti", "Ti", "Ti", "Ti", "Ti", "Ti", "Ti", "Ti", "Ti", "Ti", "Al", "Al", "Al", "Al", "Al", "Al", "Al", "Al", "Al", "Al", "Ti", "Ti", "Ti", "Ti", "Ti", "Ti", "Ti", "Ti", "Ti", "Ti", "Al", "Al", "Al", "Al", "Al", "Al", "Al", "Al", "Al", "Al", "Ti", "Ti", "Ti", "Ti", "Ti", "Ti", "Ti", "Ti", "Ti", "Ti"], "cartesian_positions_angstrom": [[-3.548, 3.306, -14.738], [-6.466, 3.685, -14.732], [0.019, 8.577, -14.678], [-3.17, 6.175, -14.708], [-0.437, 5.717, -14.679], [-6.044, 6.555, -14.704], [2.872, 8.124, -14.678], [-0.783, 2.908, -14.674], [2.426, 5.268, -14.654], [-2.82, 8.93, -14.667], [-4.808, 4.918, -13.024], [-2.294, 1.691, -12.734], [-1.518, 7.435, -12.707], [1.214, 6.953, -12.735], [0.689, 4.151, -12.699], [-1.15, 10.382, -12.671], [-4.072, 10.413, -12.643], [-7.374, 5.226, -12.543], [-2.27, 4.565, -12.537], [-4.437, 7.439, -12.452], [-2.652, 8.956, -10.933], [-0.278, 5.78, -10.885], [2.66, 8.166, -10.82], [-0.862, 2.945, -10.838], [2.334, 5.332, -10.796], [-3.547, 2.696, -10.667], [-6.788, 3.442, -10.63], [-6.321, 6.791, -10.569], [-2.658, 6.369, -10.399], [-0.13, 8.228, -10.23], [-4.723, 4.894, -10.393], [-2.171, 8.111, -8.566], [1.959, 4.19, -8.573], [-1.908, 3.144, -8.484], [2.084, 8.673, -8.388], [-6.101, 4.368, -8.361], [-3.965, 3.917, -7.177], [-0.02, 8.025, -7.189], [-0.031, 4.024, -7.124], [-4.097, 8.001, -7.102], [3.993, 8.05, -6.98], [-0.015, 9.999, -5.691], [-3.995, 5.948, -5.711], [-4.023, 10.0, -5.662], [0.028, 2.054, -5.627], [-0.018, 6.022, -5.716], [2.007, 6.02, -4.257], [-2.007, 2.007, -4.257], [-2.007, 6.02, -4.257], [-2.007, 10.033, -4.257], [-6.02, 6.02, -4.257], [2.007, 8.027, -2.838], [-2.007, 4.013, -2.838], [-2.007, 8.027, -2.838], [-6.02, 4.013, -2.838], [-6.02, 8.027, -2.838], [-4.013, 8.027, -1.419], [0.0, 0.0, -1.419], [0.0, 4.013, -1.419], [0.0, 8.027, -1.419], [-4.013, 4.013, -1.419], [-4.013, 10.033, 0.0], [0.0, 2.007, 0.0], [0.0, 6.02, 0.0], [0.0, 10.033, 0.0], [-4.013, 6.02, 0.0], [-2.007, 6.02, 1.419], [-2.007, 10.033, 1.419], [-6.02, 6.02, 1.419], [2.007, 6.02, 1.419], [-2.007, 2.007, 1.419], [-2.007, 8.027, 2.838], [-6.02, 4.013, 2.838], [-6.02, 8.027, 2.838], [2.007, 8.027, 2.838], [-2.007, 4.013, 2.838], [0.0, 4.013, 4.257], [0.0, 8.027, 4.257], [-4.013, 4.013, 4.257], [-4.013, 8.027, 4.257], [0.0, 0.0, 4.257], [0.201, 6.011, 5.679], [-0.013, 10.037, 5.714], [-4.183, 6.03, 5.631], [-4.042, 10.023, 5.729], [-0.005, 1.989, 5.739], [-2.002, 6.317, 6.603], [-6.032, 2.672, 6.965], [-1.999, 2.104, 7.227], [-6.084, 5.235, 7.101], [-2.157, 4.414, 7.99], [2.104, 5.682, 7.45], [-1.664, 8.184, 8.101], [-2.621, 10.303, 9.448], [2.039, 4.132, 9.717], [2.537, 6.868, 9.709], [-1.37, 1.596, 9.685], [-3.649, 4.798, 9.888], [-0.718, 4.523, 9.912], [-6.367, 5.162, 9.646], [-0.34, 7.212, 9.931], [-4.078, 2.062, 9.941], [-3.166, 7.731, 9.995], [0.42, 2.809, 11.549], [-4.832, 6.516, 11.641], [0.035, 0.074, 11.537], [1.238, 8.439, 11.702], [0.866, 5.646, 11.707], [-4.398, 9.332, 11.66], [-2.375, 3.257, 11.767], [-2.002, 6.073, 11.821], [-5.237, 3.718, 11.719], [-1.581, 8.92, 11.838], [2.019, 4.061, 13.72], [-6.427, 5.298, 13.72], [-1.152, 1.648, 13.716], [-0.756, 4.447, 13.736], [2.448, 6.891, 13.728], [-3.631, 4.897, 13.738], [-0.352, 7.271, 13.746], [-3.234, 7.695, 13.75], [-2.816, 10.546, 13.729], [-3.98, 2.087, 13.752], [0.826, 5.668, 15.735], [0.418, 2.865, 15.759], [0.014, 0.069, 15.775], [-4.396, 9.307, 15.75], [-1.987, 6.089, 15.71], [-2.383, 3.273, 15.71], [1.234, 8.486, 15.722], [-4.814, 6.504, 15.754], [-5.205, 3.697, 15.759], [-1.586, 8.906, 15.702], [2.418, 6.884, 17.762], [2.011, 4.084, 17.763], [-6.416, 5.302, 17.758], [-2.797, 10.483, 17.757], [-0.38, 7.299, 17.753], [-0.787, 4.494, 17.758], [-1.195, 1.679, 17.763], [-3.176, 7.697, 17.755], [-3.572, 4.9, 17.746], [-3.983, 2.06, 17.747], [0.818, 5.691, 19.789], [0.394, 2.891, 19.801], [0.042, 0.048, 19.758], [-4.419, 9.259, 19.774], [-1.976, 6.124, 19.788], [-2.413, 3.3, 19.77], [1.259, 8.488, 19.799], [-4.808, 6.472, 19.75], [-5.196, 3.691, 19.685], [-1.576, 8.928, 19.804]]}}, {"contact_face": "(110)", "contact_strains_percent": [-1.3, -4.8], "area_angstrom2": 64.4, "formula": "Al24Ge61Ti32", "electron_barrier_eV": 0.51, "hole_barrier_eV": 0.15, "interface_energy_J_per_m2": 0.4, "rough_electron_barriers_at_the_semiconductors_upper_and_lower_faces_from_the_field_in_its_middle_eV": [0.57, 0.44], "depth_of_the_deepest_atom_whose_bonding_differs_from_the_bulks_angstrom": 5.7, "k_mesh": [4, 4, 1], "largest_force_eV_per_angstrom": 0.078, "relaxation_settled": true, "thickest_mixed_layer_angstrom": 2.5, "contact_atoms": 56, "contact_atoms_over_3.6_angstrom_from_the_semiconductors": 28, "structure_from_the_learned_potential": {"lattice_angstrom": [[8.027, 0.0, 0.0], [0.0, 8.027, 0.0], [-1.47, -1.943, 34.257]], "species": ["Ti", "Ti", "Ti", "Ti", "Ti", "Ti", "Al", "Al", "Al", "Al", "Al", "Al", "Ge", "Ti", "Ge", "Ti", "Ti", "Ti", "Ge", "Ge", "Ti", "Ge", "Ge", "Ge", "Ti", "Ge", "Ge", "Ge", "Ge", "Ge", "Ge", "Ge", "Ge", "Ge", "Ge", "Ge", "Ge", "Ge", "Ge", "Ge", "Ge", "Ge", "Ge", "Ge", "Ge", "Ge", "Ge", "Ge", "Ge", "Ge", "Ge", "Ge", "Ge", "Ge", "Ge", "Ge", "Ge", "Ge", "Ge", "Ge", "Ge", "Ge", "Ge", "Ge", "Ge", "Ge", "Ge", "Ge", "Ge", "Ge", "Ge", "Ge", "Ge", "Ti", "Ti", "Ge", "Ge", "Ge", "Ge", "Ge", "Ge", "Ti", "Ti", "Ti", "Ti", "Ti", "Ti", "Al", "Al", "Al", "Al", "Al", "Al", "Ti", "Ti", "Ti", "Ti", "Ti", "Ti", "Al", "Al", "Al", "Al", "Al", "Al", "Ti", "Ti", "Ti", "Ti", "Ti", "Ti", "Al", "Al", "Al", "Al", "Al", "Al"], "cartesian_positions_angstrom": [[7.986, 3.257, -13.561], [3.979, 3.258, -13.558], [3.968, 0.613, -13.546], [7.996, 0.609, -13.544], [8.008, 5.946, -13.369], [3.964, 5.944, -13.382], [5.989, 7.293, -12.152], [5.969, 1.908, -12.136], [1.965, 4.583, -12.119], [1.964, 7.322, -12.128], [1.972, 1.924, -12.113], [6.003, 4.543, -12.06], [4.109, 5.889, -10.766], [8.038, 3.305, -10.664], [7.969, 5.881, -10.584], [3.922, 3.342, -10.6], [4.009, 0.455, -10.577], [7.94, 0.436, -10.589], [5.972, 2.065, -9.554], [1.967, 1.896, -9.516], [6.129, 4.676, -9.037], [1.78, 4.362, -8.688], [1.728, 7.422, -8.846], [6.001, 7.49, -8.628], [3.784, 6.045, -8.3], [3.976, 0.139, -7.084], [7.958, 7.959, -7.128], [4.425, 3.842, -7.276], [7.793, 4.025, -7.15], [4.006, 5.957, -5.661], [4.024, 2.076, -5.667], [-0.001, 5.977, -5.66], [0.002, 2.012, -5.753], [6.02, 2.007, -4.257], [6.02, 6.02, -4.257], [2.007, 2.007, -4.257], [2.007, 6.02, -4.257], [6.02, 4.013, -2.838], [6.02, 8.027, -2.838], [2.007, 4.013, -2.838], [2.007, 8.027, -2.838], [0.0, 0.0, -1.419], [0.0, 4.013, -1.419], [4.013, 0.0, -1.419], [4.013, 4.013, -1.419], [0.0, 2.007, 0.0], [0.0, 6.02, 0.0], [4.013, 2.007, 0.0], [4.013, 6.02, 0.0], [2.007, 6.02, 1.419], [2.007, 2.007, 1.419], [6.02, 6.02, 1.419], [6.02, 2.007, 1.419], [2.007, 8.027, 2.838], [2.007, 4.013, 2.838], [6.02, 8.027, 2.838], [6.02, 4.013, 2.838], [4.013, 4.013, 4.257], [4.013, 0.0, 4.257], [8.027, 4.013, 4.257], [8.027, 0.0, 4.257], [4.035, 6.006, 5.728], [4.034, 2.017, 5.73], [7.956, 6.004, 5.656], [7.953, 2.023, 5.658], [1.932, 2.044, 7.064], [1.934, 5.977, 7.064], [6.033, 2.087, 7.218], [6.036, 5.93, 7.215], [0.848, 8.022, 8.31], [6.326, 8.02, 8.496], [1.278, 4.011, 8.657], [6.671, 4.01, 8.781], [2.491, 1.583, 9.58], [2.491, 6.435, 9.583], [4.556, 8.021, 10.55], [4.486, 5.382, 10.835], [4.485, 2.632, 10.84], [0.498, 5.437, 10.915], [0.499, 2.582, 10.917], [0.583, 8.023, 11.025], [6.523, 4.007, 11.807], [2.497, 4.008, 12.052], [6.482, 1.314, 12.091], [6.483, 6.702, 12.09], [2.528, 1.341, 12.29], [2.526, 6.676, 12.291], [4.537, 2.687, 13.592], [4.536, 5.334, 13.592], [0.469, 2.678, 13.612], [0.469, 5.344, 13.612], [4.536, 8.024, 13.66], [0.475, 8.024, 13.684], [6.514, 4.011, 14.968], [2.51, 4.01, 14.979], [6.514, 1.336, 15.031], [6.515, 6.685, 15.032], [2.507, 1.336, 15.054], [2.507, 6.684, 15.054], [0.49, 5.338, 16.456], [4.519, 5.337, 16.456], [0.49, 8.023, 16.468], [4.518, 8.023, 16.46], [0.49, 2.682, 16.454], [4.519, 2.684, 16.456], [2.507, 6.684, 17.878], [6.516, 6.684, 17.881], [2.507, 1.334, 17.878], [6.516, 1.335, 17.878], [2.506, 4.009, 17.903], [6.519, 4.009, 17.91], [0.497, 5.34, 19.329], [4.513, 5.335, 19.336], [0.498, 8.02, 19.293], [4.512, 8.016, 19.294], [0.498, 2.677, 19.329], [4.513, 2.682, 19.334]]}, "structure_relaxed_in_r2scan": {"lattice_angstrom": [[8.027, 0.0, 0.0], [0.0, 8.027, 0.0], [-1.452, -1.914, 34.253]], "species": ["Ti", "Ti", "Ti", "Ti", "Ti", "Ti", "Al", "Al", "Al", "Al", "Al", "Al", "Ge", "Ti", "Ge", "Ti", "Ti", "Ti", "Ge", "Ge", "Ti", "Ge", "Ge", "Ge", "Ti", "Ge", "Ge", "Ge", "Ge", "Ge", "Ge", "Ge", "Ge", "Ge", "Ge", "Ge", "Ge", "Ge", "Ge", "Ge", "Ge", "Ge", "Ge", "Ge", "Ge", "Ge", "Ge", "Ge", "Ge", "Ge", "Ge", "Ge", "Ge", "Ge", "Ge", "Ge", "Ge", "Ge", "Ge", "Ge", "Ge", "Ge", "Ge", "Ge", "Ge", "Ge", "Ge", "Ge", "Ge", "Ge", "Ge", "Ge", "Ge", "Ti", "Ti", "Ge", "Ge", "Ge", "Ge", "Ge", "Ge", "Ti", "Ti", "Ti", "Ti", "Ti", "Ti", "Al", "Al", "Al", "Al", "Al", "Al", "Ti", "Ti", "Ti", "Ti", "Ti", "Ti", "Al", "Al", "Al", "Al", "Al", "Al", "Ti", "Ti", "Ti", "Ti", "Ti", "Ti", "Al", "Al", "Al", "Al", "Al", "Al"], "cartesian_positions_angstrom": [[7.956, 3.233, -13.612], [3.975, 3.237, -13.615], [3.934, 0.582, -13.583], [7.994, 0.588, -13.592], [7.989, 5.924, -13.416], [3.949, 5.919, -13.444], [5.981, 7.28, -12.19], [5.958, 1.886, -12.131], [1.944, 4.558, -12.215], [1.936, 7.309, -12.147], [1.954, 1.914, -12.142], [5.988, 4.512, -12.112], [4.081, 5.884, -10.85], [8.036, 3.325, -10.678], [7.965, 5.893, -10.647], [3.895, 3.343, -10.669], [4.031, 0.415, -10.598], [7.877, 0.421, -10.604], [5.953, 2.088, -9.547], [1.966, 1.873, -9.573], [6.06, 4.736, -9.107], [1.899, 4.228, -8.573], [1.711, 7.478, -8.856], [5.956, 7.535, -8.559], [3.75, 6.071, -8.375], [3.936, 0.042, -6.948], [7.938, 7.971, -7.114], [4.36, 3.912, -7.218], [7.773, 4.015, -7.233], [4.019, 5.926, -5.605], [4.015, 2.072, -5.654], [0.002, 5.948, -5.693], [-0.0, 2.032, -5.758], [6.02, 2.007, -4.257], [6.02, 6.02, -4.257], [2.007, 2.007, -4.257], [2.007, 6.02, -4.257], [6.02, 4.013, -2.838], [6.02, 8.027, -2.838], [2.007, 4.013, -2.838], [2.007, 8.027, -2.838], [0.0, 0.0, -1.419], [0.0, 4.013, -1.419], [4.013, 0.0, -1.419], [4.013, 4.013, -1.419], [0.0, 2.007, 0.0], [0.0, 6.02, 0.0], [4.013, 2.007, 0.0], [4.013, 6.02, 0.0], [2.007, 6.02, 1.419], [2.007, 2.007, 1.419], [6.02, 6.02, 1.419], [6.02, 2.007, 1.419], [2.007, 8.027, 2.838], [2.007, 4.013, 2.838], [6.02, 8.027, 2.838], [6.02, 4.013, 2.838], [4.013, 4.013, 4.257], [4.013, 0.0, 4.257], [8.027, 4.013, 4.257], [8.027, 0.0, 4.257], [4.043, 6.009, 5.733], [4.043, 2.018, 5.733], [7.95, 6.005, 5.672], [7.95, 2.022, 5.67], [1.936, 2.075, 7.072], [1.937, 5.952, 7.074], [6.035, 2.107, 7.24], [6.034, 5.92, 7.242], [0.917, 8.026, 8.286], [6.402, 8.028, 8.476], [1.394, 4.014, 8.702], [6.716, 4.013, 8.791], [2.533, 1.567, 9.621], [2.532, 6.459, 9.625], [4.503, 8.024, 10.625], [4.562, 5.414, 10.772], [4.562, 2.609, 10.762], [0.443, 5.491, 10.885], [0.444, 2.528, 10.879], [0.611, 8.023, 11.005], [6.521, 4.008, 11.727], [2.48, 4.01, 11.656], [6.483, 1.308, 12.096], [6.484, 6.71, 12.105], [2.538, 1.354, 12.292], [2.535, 6.664, 12.297], [4.53, 2.7, 13.511], [4.529, 5.321, 13.516], [0.49, 2.686, 13.542], [0.49, 5.334, 13.544], [4.535, 8.023, 13.633], [0.494, 8.023, 13.659], [6.509, 4.011, 14.896], [2.522, 4.01, 14.868], [6.511, 1.335, 15.016], [6.513, 6.686, 15.021], [2.516, 1.341, 15.032], [2.514, 6.68, 15.036], [0.496, 5.329, 16.407], [4.52, 5.33, 16.412], [0.495, 8.025, 16.439], [4.521, 8.022, 16.434], [0.496, 2.69, 16.4], [4.521, 2.693, 16.409], [2.507, 6.684, 17.85], [6.52, 6.685, 17.842], [2.512, 1.334, 17.84], [6.516, 1.336, 17.833], [2.51, 4.01, 17.862], [6.523, 4.012, 17.868], [0.498, 5.338, 19.287], [4.516, 5.336, 19.303], [0.501, 8.025, 19.266], [4.513, 8.014, 19.268], [0.499, 2.68, 19.285], [4.516, 2.69, 19.29]]}}], "notes_on_the_results": {"notes": ["the chemical potentials given are in the middle of the range that the two crystals allow; the search could add or remove atoms at those, as if from a reservoir, and the interface energy includes what that gained; had the two crystals been their only source, with pure elements left over, the same cells would give about 0.9 J/m², or less if those elements reacted in turn", "at electron barriers under 0.28 eV the Fermi level is inside r²SCAN's own conduction band, whose electrons may hold the barrier up", "at hole barriers under 0.02 eV the Fermi level is inside r²SCAN's own valence band, whose holes may hold the barrier up", "in 3 of its 4 cells the two crystals have mixed, so the interface isn't abrupt: the barrier there is that of the mixed layer found, and not of the contact's own crystal and face, and the interface energy includes the heat of that reaction, as far as this thin cell and short search let it go"]}, "run_times": ["structure search with the learned potential PET-MAD, 6 runs (80 to 153 atoms): 594 to 988 s each on 16 vCPUs (AMD EPYC).", "r²SCAN relaxation in our DFT code, 4 runs (117 to 153 atoms): 88 to 315 s each on 16 vCPUs (AMD EPYC, Intel Xeon).", "r²SCAN single point in our DFT code (123 atoms): 1,410 s on 16 vCPUs (AMD EPYC).", "r²SCAN single point in our DFT code, 2 runs (117 atoms): 124 to 141 s each on 16 vCPUs (AMD EPYC).", "r²SCAN single point in our DFT code (153 atoms): 137 s on 60 vCPUs (Intel Xeon)."]}